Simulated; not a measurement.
{"formula": "C15H19NO4", "space_group": "P-1", "property": "orbital make-up of the electronic states", "method": {"name": "r²SCAN+rVV10, with Löwdin's projections of the states", "program": "our DFT code", "known_error": "In our tests on 61 crystals, our DFT code and VASP agreed within 0.05 eV on a centre and 1 point on a share nine times in ten, but another choice of orbitals often changes a share by 10 to 60% of itself, and typically moves a centre by 0.1 eV, or by 0.3 for an early metal's d and 0.7 for a metal's p."}, "notes": ["Our DFT code projects the states on free atoms' orbitals, made orthogonal by Löwdin's method, and our own script averages over energy, so counts and shares are approximate.", "A shell's centre is the mean energy of the middle 80% of its filled states, over all its element's atoms, and its marks are the means around their 10% and 90% points. Its count includes its share of the bonds, so a formally empty shell has one too.", "Energies are from the valence-band top, and states are counted down to −12 eV. A shell may have gaps between its marks, so its centre is a mean and needn't be a level. Weight in a distant band can pull a mark far out, and the centre too.", "The shares of the highest filled and the lowest empty state are means over any states that are degenerate with them. Those within 0.3 eV can differ, since a flatter band nearby can outweigh that state.", "The rest of the states lies in shells that aren't named, such as most elements' outer s, or in no orbital, as between the atoms.", "The remaining notes are on the crystal's structure and ground state.", "In a crystal of molecules, the gap in r²SCAN+rVV10 was typically 35 to 45% narrower than by G₀W₀ in our tests."], "caution": "Some of these results are doubtful; see the notes after them.", "structure": {"cell": {"a": 7.205, "b": 8.173, "c": 11.488, "alpha": 100.84, "beta": 97.22, "gamma": 104.3}, "sites": [["C", "2i", -0.0054, 0.1835, 0.0836], ["C", "2i", 0.0176, 0.6255, 0.183], ["C", "2i", 0.0806, 0.7975, 0.4407], ["C", "2i", 0.077, 0.2781, 0.0028], ["C", "2i", 0.1137, 0.1514, 0.1763], ["C", "2i", 0.1431, 0.6374, 0.3971], ["C", "2i", 0.1948, 0.6261, 0.2709], ["C", "2i", 0.279, 0.3414, 0.0187], ["C", "2i", 0.2934, 0.9513, 0.8519], ["C", "2i", 0.3128, 0.6241, 0.4871], ["C", "2i", 0.3152, 0.2136, 0.1896], ["C", "2i", 0.3879, 0.7556, 0.269], ["C", "2i", 0.3978, 0.3088, 0.1119], ["C", "2i", 0.4471, 0.2538, 0.6369], ["C", "2i", 0.5002, 0.761, 0.4884], ["H", "2i", 0.0252, 0.0899, 0.4337], ["H", "2i", 0.0168, 0.5283, 0.3926], ["H", "2i", 0.0513, 0.0752, 0.2362], ["H", "2i", 0.1956, 0.7577, 0.0873], ["H", "2i", 0.2129, 0.4957, 0.2438], ["H", "2i", 0.2475, 0.0665, 0.8418], ["H", "2i", 0.259, 0.858, 0.7648], ["H", "2i", 0.2752, 0.6336, 0.577], ["H", "2i", 0.331, 0.4946, 0.4583], ["H", "2i", 0.3401, 0.4135, 0.9563], ["H", "2i", 0.315, 0.152, 0.6357], ["H", "2i", 0.3713, 0.8871, 0.2847], ["H", "2i", 0.4069, 0.1867, 0.2616], ["H", "2i", 0.4282, 0.7261, 0.1801], ["H", "2i", 0.3803, 0.2515, 0.4485], ["H", "2i", 0.4489, 0.9883, 0.8866], ["H", "2i", 0.4125, 0.3772, 0.6642], ["H", "2i", 0.4453, 0.6413, 0.8763], ["H", "2i", 0.4827, 0.89, 0.5222], ["O", "2i", 0.0142, 0.8001, 0.5427], ["O", "2i", 0.0896, 0.9158, 0.3874], ["O", "2i", 0.1474, 0.444, 0.8034], ["O", "2i", 0.2028, 0.873, 0.9386], ["N", "2i", 0.055, 0.7016, 0.0896]], "relaxed_in": "r²SCAN+rVV10", "starting_structure": "a measured one from the Crystallography Open Database"}, "values": {"filled_shells": {"C 2p": {"electrons_per_atom": 2.7, "centre_eV": -5.36, "lower_mark_eV": -9.4, "upper_mark_eV": -2.1}, "H 1s": {"electrons_per_atom": 0.7, "centre_eV": -5.78, "lower_mark_eV": -10.1, "upper_mark_eV": -2.9}, "O 2p": {"electrons_per_atom": 4.5, "centre_eV": -4.72, "lower_mark_eV": -8.6, "upper_mark_eV": -1.5}, "N 2p": {"electrons_per_atom": 3.7, "centre_eV": -6.38, "lower_mark_eV": -10.9, "upper_mark_eV": -1.2}}, "shares_within_0.3_eV_of_the_valence_band_top_percent": {"C 2p": 64, "O 2p": 20, "N 2p": 13, "H 1s": 2, "the rest": 1}, "shares_within_0.3_eV_of_the_conduction_band_bottom_percent": {"C 2p": 69, "O 2p": 18, "H 1s": 5, "the rest": 7}, "shares_of_the_highest_filled_state_percent": {"C 2p": 64, "O 2p": 18, "N 2p": 15, "H 1s": 2, "the rest": 1}, "shares_of_the_lowest_empty_state_percent": {"C 2p": 76, "O 2p": 13, "H 1s": 4, "the rest": 7}}, "ground_state": {"method": "r²SCAN+rVV10", "program": "our DFT code", "energy_above_hull_meV_per_atom": 141, "magnetic_order": "none"}, "notes_on_the_results": {"notes": ["What a shell has below the lowest energy that is counted, as in the 2s bands of N, O and F, is left out, so its count can be short. That limit may run through a band here, so the marks and centres of H 1s and N 2p may depend on it.", "The remaining notes are on the crystal's structure and ground state.", "Its volume ends 6% smaller than in the measured structure from which it began. The calculation leaves out thermal and zero-point expansion."]}, "run_times": {"this_property": ["Our DFT code, r²SCAN+rVV10 single point with density of states (78 atoms, 48 k-points, 320-point k-mesh for the density of states): 4.1 min on 16 vCPUs (AMD EPYC)."]}}